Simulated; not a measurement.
{"formula": "ZnV2O6", "space_group": "C2/m", "property": "quasiparticle band gap", "method": {"name": "G₀W₀ from r²SCAN with the DFT code's correction for the incomplete basis and the self-energy's off-diagonal terms, without phonons or spin–orbit coupling, but for the values that name the coupling", "program": "The DFT code, with the basis correction and the off-diagonal terms from", "known_error": "In our tests on 28 compounds of Ti, V or Cr, G₀W₀ from r²SCAN with the basis correction and the self-energy's diagonal alone missed 9 measured band gaps by 0.3 eV on average (by 6% in the median) and by 0.9 at worst, and was too wide in 7 and too narrow in 2. It lay from 0.27 eV below to 2.61 eV above the 19 measured optical gaps, which excitons can lower, and differed from them by 32% in the median. Spin–orbit coupling was included in 24 of those tests. This record also has the off-diagonal terms, which usually narrow the gaps of Zn's oxides. With them, we have no test against measurement on like compounds."}, "notes": ["For the gap with spin–orbit coupling, each band edge is moved as the coupling moves it in r²SCAN.", "Excitons absorb light below this gap: by some tens of meV in a covalent semiconductor, by up to several tenths of an eV in an oxide, and by 1 to 4 eV where molecular ions or separate groups, such as NO₂⁻ or VO₄³⁻, hold them.", "Coordinates of k are in the reciprocal axes of the conventional cell.", "The remaining notes are on the crystal's structure and ground state.", "A measured crystal that otherwise matches it is reported with a distortion to a lower symmetry, which the calculated one lacks."], "caution": "Some of these results are doubtful; see the notes after them.", "values": {"band_gap_eV": 3.85, "gap_type": "indirect, but nearly direct", "valence_top_at": "zone-boundary point k = (0.5, 0.5, −0.5)", "conduction_bottom_at": "near k = (0.55, 0.38, −0.58)", "least_direct_gap_eV": 3.87, "least_direct_gap_at": "near k = (0.5, 0.41, −0.55)", "numerical_error_eV": 0.25, "quasiparticle_weight_at_valence_top": 0.73, "quasiparticle_weight_at_conduction_bottom": 0.72, "gap_between_the_same_states_in_r²SCAN_eV": 2.62, "gap_between_the_same_states_with_bare_exchange_eV": 15.0, "band_gap_with_spin_orbit_eV": 3.84, "least_direct_gap_with_spin_orbit_eV": 3.87}, "measured": ["Measured: band gap 2.09 eV (powder, diffuse reflectance).", "Measured: smallest direct gap 2.6 eV (powder, diffuse reflectance)."], "structure": {"cell": {"a": 9.265, "b": 3.478, "c": 6.632, "beta": 110.34}, "sites": [["Zn", "2a", 0, 0, 0], ["V", "4i", 0.1959, 0, 0.6607], ["O", "4i", 0.0379, 0, 0.7276], ["O", "4i", 0.3059, 0, 0.4325], ["O", "4i", 0.3458, 0, 0.8888]], "relaxed_in": "r²SCAN", "starting_structure": "a calculated one from the Materials Project"}, "ground_state": {"method": "r²SCAN", "program": "dft", "energy_above_hull_meV_per_atom": 4, "band_gap_eV": 2.62, "magnetic_order": "none"}, "notes_on_the_results": {"notes": ["At their nearest, the two edges' k-points lie 0.22 Å⁻¹ apart.", "Other k-points, in another valley or along a flat band, lie so near an edge in energy that whether the gap is direct is too close to tell.", "On 72 k-points, with the screening and the empty bands cut off at 100 eV, G₀W₀'s gap is an unconverged 4.19 eV between the two states that form the edges with the basis correction, but before the bands mix. Extrapolating the mesh, from 32 and 72 points, changes that by −0.01 eV. The DFT code's own correction for the incomplete basis, taken from two further runs on that finer mesh, one without it and one with it and with the program's own choice of bands and screening cutoff, changes it by −0.26 eV. The self-energy's off-diagonal terms, which let the bands mix, are from one more run on that mesh, and change the gap by −0.07 eV. An edge lies between the mesh's points, where the correction is interpolated. The numerical error is about ±0.25 eV, mostly from the basis. The basis's share of that error isn't measured for this crystal, but is taken as 40% of the correction, and at least 0.25 eV. That of the mixing isn't estimated, and is left out.", "Where r²SCAN mixes Zn's filled 3d levels into the valence top, the off-diagonal terms can undo part of that and raise the top, though no second code has checked by how much.", "The weights Z, the gaps between the same states and any remark on the bands' order are for the states before they mix.", "The compact d levels of V and Zn converge very slowly with the basis in GW, so where they form a band edge, the gap rests on the DFT code's correction for that basis, and may be off by a few tenths of an eV. Its accuracy isn't established for V and Zn, where the error may be larger.", "Spin–orbit coupling changes r²SCAN's gap by under 0.02 eV.", "The quasiparticle equation is linearised, but for the off-diagonal terms' effect, which is the difference between its roots with and without them. The weights Z are from the runs without the basis correction.", "The DFT code gives the quasiparticle levels and their correction for the basis, and our own scripts extrapolate them in k-points and interpolate them onto a denser mesh of k-points."]}, "run_times": {"this_property": ["G₀W₀@r²SCAN quasiparticle energies with their ground state (9 atoms, 32 k-points, 264 bands, 100 eV screening cutoff): 1.7 min on 4 vCPUs (AMD EPYC).", "G₀W₀@r²SCAN quasiparticle energies with their ground state (9 atoms, 72 k-points, 264 bands, 100 eV screening cutoff): 3.0 min on 16 vCPUs (AMD EPYC).", "r²SCAN single point with band energies, 2 runs (9 atoms, 108 k-points): 9 s (bands at 3 k-points) and 10 s (bands at 20 k-points) on 4 vCPUs (Intel Xeon).", "G₀W₀@r²SCAN quasiparticle energies without the basis correction, with their ground state (9 atoms, 72 k-points, 264 bands, 100 eV screening cutoff): 43 s on 4 vCPUs (AMD EPYC).", "G₀W₀@r²SCAN quasiparticle energies with the basis correction, with their ground state (9 atoms, 72 k-points, 202 bands, 100 eV screening cutoff): 54 s on 4 vCPUs (AMD EPYC).", "G₀W₀@r²SCAN quasiparticle energies with the basis correction and off-diagonal terms, with their ground state (9 atoms, 72 k-points, 202 bands, 100 eV screening cutoff): 79 s on 4 vCPUs (Intel Xeon).", "r²SCAN+SOC single point with band energies (9 atoms, 108 k-points, with a search for the band edges): 41 s on 16 vCPUs (AMD EPYC).", "Together these used 79 vCPU-minutes."]}}